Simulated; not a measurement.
{"formula": "Ti4FeRh5", "space_group": "P4/mmm", "property": "optical response and colour of a metal", "method": {"name": "r²SCAN", "program": "dft", "known_error": "In our tests on 21 metals, its reflectance near 633 nm missed the measured one by 4 percentage points in the median, but by 19 to 28 in copper, TiN and AuAl₂, and in an earlier test by 38 in VN."}, "notes": ["The spectrum is that of independent particles, without local fields or spin–orbit coupling. The free electrons' damping isn't calculated, but taken as 0.1 eV. The transitions between bands are smeared by 0.1 eV, and their lifetimes, which would smooth peaks and dips, are left out.", "A reflectance is a flat surface's at normal incidence, and the colour is that of its mirror reflection in daylight. They and ε are means over polarisations. The film is free-standing and has that mean ε, and the sunlight is AM1.5G. The sphere is far smaller than the wavelength, and a value for a range is a mean over photon energy. The dip is the lowest clear local minimum from 390 to 750 nm, and its place is only rough.", "These are the figures of the magnetic order that is given, and can change much with that order. The plasma energy and colour can be far off if the moments are false.", "The lowest plasmon is taken as the first energy at which ε₁ rises through zero with an ε₂ under 2, or under 5 if that zero is sharp. The strongest peak of energy loss can lie far higher. Over 8 eV ε₁ often grazes zero, so the plasmon can be many eV wide, and another zero could have counted. Its energy hasn't been tested against measurement.", "The remaining notes are on the crystal's structure and ground state.", "r²SCAN puts the magnetic metals Cr, Fe and Co too low in energy beside many of their compounds, so one that has been made can seem unstable, most of all where that element is among its competing phases.", "r²SCAN can give a metal moments that are too large, or that the real one lacks, and can choose the wrong order."], "caution": "The crystal's structure or ground state is in some doubt; see the notes after the results.", "structure": {"cell": {"a": 3.155, "c": 14.52}, "sites": [["Ti", "2g", 0, 0, 0.1876], ["Ti", "2g", 0, 0, 0.3972], ["Fe", "1a", 0, 0, 0], ["Rh", "1d", 0.5, 0.5, 0.5], ["Rh", "2h", 0.5, 0.5, 0.0971], ["Rh", "2h", 0.5, 0.5, 0.2966]], "relaxed_in": "r²SCAN", "starting_structure": "a calculated one from the Alexandria database"}, "values": {"unscreened_plasma_energy_of_free_electrons_eV": 4.38, "least_unscreened_plasma_energy_over_polarisations_eV": 2.39, "polarisation_of_plasmon_and_onset": "across c", "lowest_plasmon_eV": 10.83, "interband_onset_eV": null, "reflectance_percent": {"450 nm": 51, "550 nm": 48, "633 nm": 48, "650 nm": 48}, "permittivity_at_633_nm": {"ε1": 7.6, "ε2": 19}, "dip_in_reflectance": {"wavelength_nm": 630, "reflectance_percent": 48}, "interband_ε2": {"0.5 eV": 54, "0.75 eV": 40, "1 eV": 30, "1.25 eV": 23, "1.5 eV": 21, "2 eV": 19, "3 eV": 23, "5 eV": 11}, "colour_CIELAB": {"L*": 75, "a*": 0, "b*": -2, "C*": 2}, "sunlight_absorbed_by_an_opaque_piece_percent": 44, "daylight_through_a_10_nm_film_percent": 22, "width_of_hyperbolic_range_eV": 0.0, "absorption_of_a_small_sphere_in_water_um2_per_um3": {"400 to 700 nm": 9.3, "700 to 1350 nm": 6.1}, "mean_interband_ε2_from_800_to_2500_nm": 31}, "ground_state": {"method": "r²SCAN", "program": "dft", "energy_above_hull_meV_per_atom": 69, "magnetic_order": "ferromagnetic", "kind_of_order_is_decided_in_this_method": false}, "notes_on_the_results": {"notes": ["The free electrons' plasma energy is 4.38 eV (5.1 across c and 2.4 along c). The plasmon is given for light polarised across c, where the crystal conducts best. That polarisation's ε₁ first rises through zero at 1.45 eV, but with an ε₂ of 18 that is too damped to count as a plasmon. The lowest zero that is sharp, or has little loss, is the plasmon at 10.83 eV.", "Up to 8 eV, the mean ε₂ of the transitions between bands has a local peak of 28 at 3.4 eV. For light polarised across c, the ε₂ of the transitions between bands is already over 1 at 0.3 eV, the lowest energy that is looked at, so no onset is given. A clear window, in which it stays under 1 just above the plasmon, is looked for only where the plasmon lies under 5 eV.", "At 633 nm, depending on the polarisation, it reflects 45% across c and 54% along c, a contrast of 9 points.", "The absorption of a small sphere of it in water has no strong, clear peak between 0.5 and 5 eV, but rises to 41 μm² per μm³ by 5 eV. The sphere's plasmon needs ε₁ near −3.5 and a small ε₂.", "From 0.47 eV to 0.84 eV, ε₁ is negative for one polarisation and positive for another, and that is the widest of several such stretches. But to count as hyperbolic it has to be larger in size than ε₂ in both, and no such range is 0.05 eV wide. Within that stretch it comes nearest at 0.64 eV, where ε is −62 + 42i across c and 17 + 68i along c.", "The remaining notes are on the crystal's structure and ground state.", "The magnetic order is undecided, since the lowest states are too close to rank with confidence."]}, "run_times": {"this_property": ["r²SCAN single point with independent-particle optics (10 atoms, 676 k-points, 338-point k-mesh for the optics, 177 bands, k·p interpolation between the k-points, spin-polarised): 1.7 min on 16 vCPUs (AMD EPYC)."]}}